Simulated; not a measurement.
{"series": "The size of vanadium on a site of Zn in crystals with a gap, at the charge 0", "what_changes": "the host", "about": "These values are gathered from the members' own records, and the series may have further members that aren't given here. A pair of members is compared in the methods that have both. The methods disagree on it if two put it in opposite orders, each by more than any stated margin, and it's otherwise too close to tell if one is within that margin. Signs are counted likewise. A percentage is null where the mean size is within the margin. Agreement between methods doesn't show that they're right.", "quantities": [{"quantity": "the relaxation volume, in Å³", "methods_and_checks": ["Plane-wave PAW DFT, from supercells' stresses, with each method on its own lattice. Against measurements, and as a share of their mean size, HSE06 missed the volumes of 12 dopants in Si, Ge, GaAs and diamond by 20% on average, the pressure shifts of 16 levels in Si, Ge, GaAs and InP by 19%, and the traceless dipoles of 6 defects in Si and diamond by 26%, with every clear sign right. Most of those levels' shifts are largely the band's own. No other host was checked, and so no oxide or nitride."], "members": [{"member": "zinc-blende ZnS", "HSE06": 5.0, "DD-r²SCAN": 5.7, "r²SCAN": 4.6}, {"member": "zinc-blende ZnTe", "HSE06": 7.3, "DD-r²SCAN": 7.9, "r²SCAN": 6.7}], "agreement": {"margin": 0.7, "all methods": {"on_each_member's_sign": {"agree": 2, "disagree": 0}, "on_each_pair's_order": {"agree": 1, "disagree": 0}}, "DD-r²SCAN against HSE06": {"on_each_member's_sign": {"agree": 2, "disagree": 0}, "on_each_pair's_order": {"agree": 1, "disagree": 0}, "mean_difference": 0.65, "mean_absolute_difference_as_percent_of_the_mean_size": 10.6, "mean_absolute_difference_in_changes_between_members_as_percent_of_their_mean_size": 4.3}, "r²SCAN against HSE06": {"on_each_member's_sign": {"agree": 2, "disagree": 0}, "on_each_pair's_order": {"agree": 1, "disagree": 0}, "mean_difference": -0.5, "mean_absolute_difference_as_percent_of_the_mean_size": 8.1, "mean_absolute_difference_in_changes_between_members_as_percent_of_their_mean_size": 8.7}}}]}